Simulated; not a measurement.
{"series": "Capture at the (0/-1) level of Li_i in β-Ga₂O₃, alone and with a neighbouring defect", "what_changes": "the neighbour", "about": "These values are gathered from the members' own records, and the series may have further members that aren't given here. A pair of members is compared in the methods that have both. The methods disagree on it if two put it in opposite orders, each by more than any stated margin, and it's otherwise too close to tell if one is within that margin. Signs are counted likewise. A percentage is null where the mean size is within the margin. Agreement between methods doesn't show that they're right.", "quantities": [{"quantity": "the level above the valence band, in eV", "methods_and_checks": ["DFT, in supercells of 120 to 224 sites, with the screened hybrid HSE06, r²SCAN with 1/ε∞ of exact exchange (DD-r²SCAN), the middle-range hybrid HISS and plain r²SCAN. Each has its own band edges and its own curves, along the line between the two charges' minima. A small v is a vacancy. HSE06's levels passed their lab check, missing 55 measured ones, mostly in Si, Ge and GaN, by 0.13 eV on average (10% of the gap), while HISS's and r²SCAN's failed it. HSE06's differences within a host missed by 0.14 eV, nearly their own mean size, its only three in oxides were about 0.4 eV too shallow, and no gate oxide or silicon nitride was checked."], "members": [{"member": "Li_Ga–Li_i", "note": "It lies on site 2 of Ga's 2 kinds (6 O at a mean 2.00 Å in the crystal). Its own record has further notes.", "HSE06": 1.01, "DD-r²SCAN": 1.75, "HISS": 1.54, "r²SCAN": 0.37}, {"member": "C_O–Li_i", "note": "It lies on site 2 of O's 3 kinds (4 Ga at a mean 2.01 Å in the crystal). 0 is never the stable charge.", "HSE06": 2.87, "DD-r²SCAN": 3.71, "HISS": 3.58, "r²SCAN": 2.09}], "agreement": {"margin": 0.03, "all methods": {"on_each_member's_sign": {"agree": 2, "disagree": 0}, "on_each_pair's_order": {"agree": 1, "disagree": 0}}, "DD-r²SCAN against HSE06": {"on_each_member's_sign": {"agree": 2, "disagree": 0}, "on_each_pair's_order": {"agree": 1, "disagree": 0}, "mean_difference": 0.79, "mean_absolute_difference_as_percent_of_the_mean_size": 40.7, "mean_absolute_difference_in_changes_between_members_as_percent_of_their_mean_size": 5.4}, "HISS against HSE06": {"on_each_member's_sign": {"agree": 2, "disagree": 0}, "on_each_pair's_order": {"agree": 1, "disagree": 0}, "mean_difference": 0.62, "mean_absolute_difference_as_percent_of_the_mean_size": 32.0, "mean_absolute_difference_in_changes_between_members_as_percent_of_their_mean_size": 9.7}, "r²SCAN against HSE06": {"on_each_member's_sign": {"agree": 2, "disagree": 0}, "on_each_pair's_order": {"agree": 1, "disagree": 0}, "mean_difference": -0.71, "mean_absolute_difference_as_percent_of_the_mean_size": 36.6, "mean_absolute_difference_in_changes_between_members_as_percent_of_their_mean_size": 7.5}}}, {"quantity": "the mean of the two charges' relaxation energies, in eV", "methods_and_checks": ["DFT, in supercells of 120 to 224 sites, with the screened hybrid HSE06, r²SCAN with 1/ε∞ of exact exchange (DD-r²SCAN), the middle-range hybrid HISS and plain r²SCAN. Each has its own band edges and its own curves, along the line between the two charges' minima. A small v is a vacancy. These missed their lab check: 20 in HSE06, mostly in GaN, were too large by 0.17 eV on average (53% of their mean), as an offset and not a factor, though changes within a host were good to 28%."], "members": [{"member": "Li_Ga–Li_i", "note": "It lies on site 2 of Ga's 2 kinds (6 O at a mean 2.00 Å in the crystal). Its own record has further notes. r²SCAN's rests on an extended curve.", "HSE06": 1.11, "DD-r²SCAN": 1.28, "HISS": 1.35, "r²SCAN": 0.66}, {"member": "C_O–Li_i", "note": "It lies on site 2 of O's 3 kinds (4 Ga at a mean 2.01 Å in the crystal). 0 is never the stable charge.", "HSE06": 1.13, "DD-r²SCAN": 1.24, "HISS": 1.31, "r²SCAN": 1.03}], "agreement": {"margin": 0.03, "all methods": {"on_each_member's_sign": {"agree": 2, "disagree": 0}, "on_each_pair's_order": {"agree": 0, "disagree": 1}}, "DD-r²SCAN against HSE06": {"on_each_member's_sign": {"agree": 2, "disagree": 0}, "on_each_pair's_order": {"agree": 0, "disagree": 0, "too_close_to_tell": 1}, "mean_difference": 0.14, "mean_absolute_difference_as_percent_of_the_mean_size": 12.5, "mean_absolute_difference_in_changes_between_members_as_percent_of_their_mean_size": null}, "HISS against HSE06": {"on_each_member's_sign": {"agree": 2, "disagree": 0}, "on_each_pair's_order": {"agree": 0, "disagree": 0, "too_close_to_tell": 1}, "mean_difference": 0.21, "mean_absolute_difference_as_percent_of_the_mean_size": 18.8, "mean_absolute_difference_in_changes_between_members_as_percent_of_their_mean_size": null}, "r²SCAN against HSE06": {"on_each_member's_sign": {"agree": 2, "disagree": 0}, "on_each_pair's_order": {"agree": 0, "disagree": 0, "too_close_to_tell": 1}, "mean_difference": -0.275, "mean_absolute_difference_as_percent_of_the_mean_size": 24.6, "mean_absolute_difference_in_changes_between_members_as_percent_of_their_mean_size": null}}}, {"quantity": "the classical barrier to capturing an electron, in eV, where the level is in the gap and the curves give one under 2.5", "methods_and_checks": ["DFT, in supercells of 120 to 224 sites, with the screened hybrid HSE06, r²SCAN with 1/ε∞ of exact exchange (DD-r²SCAN), the middle-range hybrid HISS and plain r²SCAN. Each has its own band edges and its own curves, along the line between the two charges' minima. A small v is a vacancy. These missed their lab check: half of 16 in HSE06 were 0.12 to 2.3 eV where the measured activation energy is under 0.09, so a high one doesn't show that the real capture is slow."], "members": [{"member": "Li_Ga–Li_i", "note": "It lies on site 2 of Ga's 2 kinds (6 O at a mean 2.00 Å in the crystal). Its own record has further notes."}, {"member": "C_O–Li_i", "note": "It lies on site 2 of O's 3 kinds (4 Ga at a mean 2.01 Å in the crystal). 0 is never the stable charge.", "HSE06": 0.0, "DD-r²SCAN": 0.05, "HISS": 0.03, "r²SCAN": 0.0}]}, {"quantity": "the classical barrier to capturing a hole, in eV, where the level is in the gap and the curves give one under 2.5", "methods_and_checks": ["DFT, in supercells of 120 to 224 sites, with the screened hybrid HSE06, r²SCAN with 1/ε∞ of exact exchange (DD-r²SCAN), the middle-range hybrid HISS and plain r²SCAN. Each has its own band edges and its own curves, along the line between the two charges' minima. A small v is a vacancy. These missed their lab check: half of 16 in HSE06 were 0.12 to 2.3 eV where the measured activation energy is under 0.09, so a high one doesn't show that the real capture is slow."], "members": [{"member": "Li_Ga–Li_i", "note": "It lies on site 2 of Ga's 2 kinds (6 O at a mean 2.00 Å in the crystal). Its own record has further notes. HSE06's, DD-r²SCAN's, HISS's and r²SCAN's rest on an extended curve.", "HSE06": 0.01, "HISS": 0.02, "r²SCAN": 0.02}, {"member": "C_O–Li_i", "note": "It lies on site 2 of O's 3 kinds (4 Ga at a mean 2.01 Å in the crystal). 0 is never the stable charge. HSE06's, DD-r²SCAN's, HISS's and r²SCAN's rest on an extended curve."}]}]}